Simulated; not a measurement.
{"formula": "AlAs", "space_group": "F-43m", "property": "a dopant's or impurity's charge states, levels and formation energy", "of": {"defect": "Fe on Al's site"}, "series": ["Guests on Al's site in AlAs (F-43m)", "Fe on Al's site in different crystals"], "results": {"r²SCAN": {"method": {"name": "r²SCAN supercell at one k-point, searched from several starting structures in PBEsol, corrected for its size, and set against HSE06's band edges, with the energies of the states that are stable or nearly so from a larger supercell of 128 atoms", "program": "VASP 6.6.1 for the supercells and the alignment of the band edges, and our DFT code for the host's permittivities, gap in HSE06 and competing phases, with our own scripts for the search, the relaxations and the size correction", "known_error": "As it's run here, against 45 measured levels of 3d metals on a site (19 in Si or Ge), this method was 0.21 eV off on average, or 17% of the gap (101% at worst), and mostly too high, where guessing mid-gap is 24% off. Any that it didn't find in the gap (8) count as at its edge. That missed our pass mark, since it often mistook the change from one guest to another. As it's run here, 30 levels of 3d metals were 0.19 eV from measured ones on average, or 22% of their mean depth, and mostly too high. Any that it didn't find in the gap (1) count as at its edge. The tests of the method as it's run here weren't blind: the calculation, and our rules for which values count, were refined after results on those cases had been seen, though nothing was fitted to them. With earlier builds and no larger supercell, a blind test passed our mark on 28 levels of Ti to Cu, nearly all in tetrahedral semiconductors, whose depths were 0.18 eV from measured ones on average (21% of the mean depth), though both in gaps of over 3.5 eV were 0.8 eV too high. Formation energies were checked only for 8 interstitial 3d metals in Si, and were 0.43 eV (16%) from measured ones on average, and mostly too low.", "formation_energies": "They are VASP's, all lowered by 0.01 eV, which is our DFT code's difference from it on single points at a charge of 0, each with its own elements. That is because VASP's PAW files here are lighter."}, "values": {"host_band_gap_in_HSE06_eV": 2.09, "stable_charges": [0, -1], "further_charges_may_be_stable": true, "transition_levels": [{"charges": "0/-1", "above_valence_band_eV": 1.24, "below_conduction_band_eV": 0.85}], "formation_energy_with_fermi_level_at_valence_band_top_eV": {"0": 0.99, "-1": 2.23, "-2": 4.69}, "formation_energy_with_fermi_level_in_mid_gap_eV": 0.99, "growth_for_these_energies": {"favours_the_defect": "most", "chemical_potentials_from_elements_at_0_K_eV": {"Fe": 0.0, "Al": -1.03}, "in_equilibrium_with": ["solid FeAs from the Materials Project"]}, "unpaired_electrons": {"0": 5, "-1": 4}, "capture_of_a_carrier": {"charge_before": -1, "captures": "hole", "zero_phonon_line_eV": 1.24, "relaxation_energy_eV": 0.1, "mean_phonon_energy_meV": null, "huang_rhys_factor": null, "classical_barrier_to_nonradiative_capture_eV": null, "emission_peak_if_radiative_eV": 1.15, "emission_width_at_300_K_eV": 0.17}}, "bader_charges": {"method": "Bader's partition of r²SCAN's density in our DFT code, on VASP's structures and spins, in units of e. They are usually much smaller than formal charges.", "by_the_cell's_charge": {"0": {"guest": 0.88, "atom_that_it_replaces": 2.11, "nearest_neighbours": [{"element": "As", "count": 4, "mean_charge": -1.8, "in_the_perfect_crystal": -2.11}]}, "−1": {"guest": 0.76, "atom_that_it_replaces": 2.11, "nearest_neighbours": [{"element": "As", "count": 4, "mean_charge": -1.91, "in_the_perfect_crystal": -2.11}]}}}, "second_code": {"method": "Our DFT code repeated the stable states in r²SCAN as single points on VASP's structures and spins, with its own PAW files and its own energies of the elements. It then searched each for a lower electronic state, with the spin free and the atoms held. The structures, the band edges, any change in a larger supercell and any hydrogen-like estimate are taken from the first calculation, so those aren't checked.", "levels_above_valence_band": {"(0/−1)": {"VASP_eV": 1.24, "dft_eV": 1.23, "difference_as_percent_of_the_gap": -0.7}}, "formation_energy_from_the_elements_in_mid_gap": {"VASP_eV": 2.02, "dft_eV": 2.02, "difference_as_percent": -0.2}, "search_by_charge": {"0": "It found no state more than 0.05 eV lower.", "−1": "It found no state more than 0.05 eV lower."}}}, "HSE06": {"method": {"name": "HSE06 supercell at one k-point, with the atoms relaxed from where r²SCAN left them after a search in PBEsol, and corrected for its size, with r²SCAN's changes of energy in a larger supercell of 128 atoms", "program": "Our DFT code, after the semilocal runs in VASP 6.6.1, with our own scripts for the search, the relaxations and the size correction", "known_error": "As it's run here, against 45 measured levels of 3d metals on a site (19 in Si or Ge), this method was 0.18 eV off on average, or 16% of the gap (101% at worst), where guessing mid-gap is 24% off. Any that it didn't find in the gap (7) count as at its edge. That missed our pass mark, since it often mistook the change from one guest to another. As it's run here, 30 levels of 3d metals were 0.18 eV from measured ones on average, or 21% of their mean depth. Any that it didn't find in the gap (5) count as at its edge. The tests of the method as it's run here weren't blind: the calculation, and our rules for which values count, were refined after results on those cases had been seen, though nothing was fitted to them."}, "values": {"host_band_gap_eV": 2.09, "stable_charges": [0, -1], "further_charges_may_be_stable": true, "transition_levels": [{"charges": "0/-1", "above_valence_band_eV": 0.84, "below_conduction_band_eV": 1.25}], "capture_of_a_carrier": {"charge_before": 0, "captures": "electron", "zero_phonon_line_eV": 1.25, "relaxation_energy_eV": 0.13, "mean_phonon_energy_meV": 44, "huang_rhys_factor": 2.9, "classical_barrier_to_nonradiative_capture_eV": 2.47, "emission_peak_if_radiative_eV": 1.12, "emission_width_at_300_K_eV": 0.21}}}, "DD-RSH-CAM": {"method": {"name": "DD-RSH-CAM supercell at one k-point, with the atoms relaxed from where r²SCAN left them after a search in PBEsol, and corrected for its size, with r²SCAN's changes of energy in a larger supercell of 128 atoms", "program": "Our DFT code, after the semilocal runs in VASP 6.6.1, with our own scripts for the search, the relaxations and the size correction", "known_error": "As it's run here, against 42 measured levels of 3d metals on a site (19 in Si or Ge), this method was 0.23 eV off on average, or 19% of the gap (89% at worst), where guessing mid-gap is 24% off. Any that it didn't find in the gap (7) count as at its edge. That missed our pass mark, since it often mistook the change from one guest to another. It gave no value for 3 more. As it's run here, 27 levels of 3d metals were 0.44 eV from measured ones on average, or 51% of their mean depth. We count that as a miss. Any that it didn't find in the gap (7) count as at its edge. It gave no value for 3 more, which may be the harder ones. The tests of the method as it's run here weren't blind: the calculation, and our rules for which values count, were refined after results on those cases had been seen, though nothing was fitted to them."}, "values": {"host_band_gap_eV": 2.23, "stable_charges": [0, -1], "transition_levels": [{"charges": "0/-1", "above_valence_band_eV": 0.88, "below_conduction_band_eV": 1.35}], "capture_of_a_carrier": {"charge_before": 0, "captures": "electron", "zero_phonon_line_eV": 1.35, "relaxation_energy_eV": 0.14, "mean_phonon_energy_meV": 44, "huang_rhys_factor": 3.2, "classical_barrier_to_nonradiative_capture_eV": 2.57, "emission_peak_if_radiative_eV": 1.21, "emission_width_at_300_K_eV": 0.22}}}}, "agreement": "The functionals r²SCAN, HSE06 and DD-RSH-CAM agree that this defect can turn negative (an acceptor level), and that it is stable at a charge of 0 and −1. A level counts here however deep it is, and needn't dope the crystal. Further charges may be stable in r²SCAN and HSE06. The one level that can be compared is (0/−1): r²SCAN, HSE06 and DD-RSH-CAM put it 59%, 40% and 39% of the way up their gaps, and differ by 20% of the gap. These results aren't independent: the hybrids start from r²SCAN's structures and spins, or from each other's, and try no other charge, and r²SCAN takes HSE06's band edges.", "formation_energy_from_the_elements_in_mid_gap": {"about": "The guest comes from its element at 0 K, and any atom that it replaces returns to its own, so no compound limits their chemical potentials. The Fermi level is in the middle of HSE06's gap, and each method has its own lowest charge there. The elements have r²SCAN's structures and magnetic orders in each method, but for weak moments and moves worth under 0.05 eV, and any change that r²SCAN found in a larger supercell is added in each. Unless it's noted otherwise, the r²SCAN and rev-vdW-DF2 values are VASP's, shifted by our DFT code's difference from it on single points in r²SCAN. The HSE06 value comes from the same code and supercells as its levels, with no dispersion forces. The rev-vdW-DF2 value comes from single points in VASP on r²SCAN's structures and spins, at each charge within 0.5 eV of the lowest in r²SCAN. HSE06's and rev-vdW-DF2's formation energies haven't been checked against measurements. The charge in mid-gap is 0 in r²SCAN, −1 in HSE06, 0 in rev-vdW-DF2. HSE06's value rests on elemental Fe, and a hybrid is poorly suited to a magnetic metal.", "r²SCAN": {"program": "VASP, shifted towards our DFT code", "charge": 0, "energy_eV": 2.02}, "HSE06": {"program": "our DFT code", "charge": -1, "energy_eV": 1.47, "by_charge_with_fermi_level_at_valence_band_top_eV": {"0": 1.67, "−1": 2.52}}, "rev-vdW-DF2": {"program": "VASP, shifted towards our DFT code", "charge": 0, "energy_eV": 2.3}, "agreement": {"on_the_sign": "they agree", "spread_eV": 0.83, "spread_as_percent_of_the_mean_size": 43}}, "explaining_quantities": {"about": "These are for the first supercell, and the charges that came out stable, except those whose energy is only an estimate. Each functional relaxes from the last one's structure, and stops once it's predicted to gain under 8 meV more (16 in r²SCAN, after its first step), so distances may be a few hundredths of an Å off its own minimum, or still the last one's. One k-point can split bonds that should be equal, by as much as 6% for a soft centre in a narrow gap, and so a splitting of that size doesn't show a real distortion. A guest's move off its site may be false too. Orbitals are Kohn–Sham ones at the supercell's one k-point, which misses the band edges, and count from that functional's own valence-band top with no correction for the cell's charge, so they aren't transition levels. The nearest atoms needn't all be bonded.", "host_band_edges_on_r²SCAN's_structure_with_the_mean_potentials_aligned": {"r²SCAN": {"valence_band_top_eV": 0.0, "conduction_band_bottom_eV": 1.81}, "HSE06": {"valence_band_top_eV": -0.24, "conduction_band_bottom_eV": 1.85}}, "host_static_permittivity_in_r²SCAN_principal_values": [10.2, 10.2, 10.2], "r²SCAN": {"moments_and_shares": "within VASP's atomic spheres", "nearest_atoms_of_the_replaced_atom_Å": {"As": [2.46, 2.46, 2.46, 2.46]}, "by_charge": {"0": {"nearest_atoms_Å": {"As": [2.44, 2.44, 2.45, 2.45]}, "guest_off_its_site_Å": 0.02, "largest_move_of_a_host_atom_Å": 0.04, "the_cell's_moment_μB": 5, "moment_on_the_guest_μB": 3.63, "highest_filled_orbital": {"eV": 0.12, "percent_on_the_guest": 12}, "lowest_empty_orbital": {"eV": 1.06, "percent_on_the_guest": 86}}, "-1": {"nearest_atoms_Å": {"As": [2.44, 2.44, 2.45, 2.45]}, "guest_off_its_site_Å": 0.03, "largest_move_of_a_host_atom_Å": 0.04, "the_cell's_moment_μB": 4, "moment_on_the_guest_μB": 3.31, "highest_filled_orbital": {"eV": 0.89, "percent_on_the_guest": 92}, "lowest_empty_orbital": {"eV": 1.75, "percent_on_the_guest": 92}}}}, "HSE06": {"moments_and_shares": "Hirshfeld's and Voronoi's, in our DFT code", "nearest_atoms_of_the_replaced_atom_Å": {"As": [2.46, 2.46, 2.46, 2.46]}, "by_charge": {"0": {"nearest_atoms_Å": {"As": [2.45, 2.45, 2.46, 2.46]}, "guest_off_its_site_Å": 0.02, "largest_move_of_a_host_atom_Å": 0.02, "the_cell's_moment_μB": 5, "moment_on_the_guest_μB": 3.89, "highest_filled_orbital": {"eV": -0.02, "percent_on_the_guest": 4}, "lowest_empty_orbital": {"eV": 1.67, "percent_on_the_guest": 53}}, "-1": {"nearest_atoms_Å": {"As": [2.46, 2.46, 2.47, 2.47]}, "guest_off_its_site_Å": 0.03, "largest_move_of_a_host_atom_Å": 0.04, "the_cell's_moment_μB": 4, "moment_on_the_guest_μB": 3.55, "highest_filled_orbital": {"eV": 0.18, "percent_on_the_guest": 9}, "lowest_empty_orbital": {"eV": 2.64, "percent_on_the_guest": 12}}}}, "DD-RSH-CAM": {"moments_and_shares": "Hirshfeld's and Voronoi's, in our DFT code", "nearest_atoms_of_the_replaced_atom_Å": {"As": [2.46, 2.46, 2.46, 2.46]}, "by_charge": {"0": {"nearest_atoms_Å": {"As": [2.48, 2.48, 2.49, 2.49]}, "guest_off_its_site_Å": 0.02, "largest_move_of_a_host_atom_Å": 0.04, "the_cell's_moment_μB": 5, "moment_on_the_guest_μB": 4.29, "highest_filled_orbital": {"eV": -0.07, "percent_on_the_guest": 2}, "lowest_empty_orbital": {"eV": 2.25, "percent_on_the_guest": 56}}, "-1": {"nearest_atoms_Å": {"As": [2.51, 2.51, 2.52, 2.52]}, "guest_off_its_site_Å": 0.03, "largest_move_of_a_host_atom_Å": 0.06, "the_cell's_moment_μB": 4, "moment_on_the_guest_μB": 3.78, "highest_filled_orbital": {"eV": 0.13, "percent_on_the_guest": 6}, "lowest_empty_orbital": {"eV": 2.82, "percent_on_the_guest": 2}}}}}, "structure": {"host": {"relaxed_in": "r²SCAN", "relaxed_by": "our DFT code", "cell": {"a": 5.679}, "sites": [["Al", "4a", 0, 0, 0], ["As", "4c", 0.25, 0.25, 0.25]], "starting_structure": "a measured one from the Crystallography Open Database"}, "defect_in_r²SCAN": {"supercell_vectors_Å": [[-8.518, 0.0, 8.518], [0.0, 8.518, 8.518], [-8.518, 8.518, 0.0]], "the_16_nearest_atoms_from_the_guest_by_charge_Å": {"0": [["As", -1.4, 1.42, -1.4], ["As", 1.4, 1.43, 1.4], ["As", 1.42, -1.4, -1.42], ["As", -1.42, -1.4, 1.42], ["Al", 2.84, -2.82, 0.0], ["Al", 0.0, -2.82, 2.84], ["Al", -0.01, -2.82, -2.85], ["Al", -2.85, -2.82, -0.01], ["Al", 2.84, 0.02, 2.84], ["Al", -2.84, 0.02, -2.84], ["Al", -2.84, 0.03, 2.84], ["Al", 2.84, 0.03, -2.84], ["Al", -0.01, 2.86, 2.83], ["Al", 2.83, 2.86, -0.01], ["Al", -2.84, 2.86, 0.0], ["Al", 0.0, 2.86, -2.84]], "-1": [["As", 1.41, -1.39, -1.42], ["As", -1.42, -1.39, 1.41], ["As", 1.39, 1.45, 1.39], ["As", -1.39, 1.45, -1.39], ["Al", 2.81, 0.06, 2.81], ["Al", -0.03, -2.81, 2.83], ["Al", 2.83, -2.8, -0.02], ["Al", -2.82, 0.06, -2.82], ["Al", 0.02, -2.8, -2.84], ["Al", -2.84, -2.8, 0.02], ["Al", 2.82, 0.01, -2.83], ["Al", -2.83, 0.01, 2.82], ["Al", 2.82, 2.86, 0.02], ["Al", -2.83, 2.86, -0.02], ["Al", 0.02, 2.86, 2.83], ["Al", -0.02, 2.86, -2.83]]}}}, "notes": {"on all the methods": ["Charges from +1 to −3 were calculated, in a supercell of 54 atoms whose images lie 12.0 Å apart. There, at one mean-value k-point, away from Γ, VASP relaxed 40 defect structures with PBEsol, and then, with r²SCAN, the best at each charge that the defect held. A relaxation stops, often at its first step in the second functional, once it is predicted to gain under 4 meV more in the first or 8 meV in the second (16 after its first step), and that gain is counted. One that runs out of steps may have up to 50 meV left. The size correction (after Kumagai and Oba) uses a static permittivity of 10.3. Of the structures in PBEsol, 16 began from random distortions, at charges of +1, 0, −1 and −2. Where PBEsol left other forms near the best there, the lowest few were relaxed in r²SCAN too. That stage found no clearly lower state that is counted.", "Only the nearest neighbours are listed, so longer bonds may be left out.", "Every value leaves out spin–orbit coupling, which in r²SCAN narrows the host's gap by 0.09 eV (5%).", "The host was relaxed with its symmetry kept. On a coarser k-mesh that both codes took, VASP's gap with the supercell's PAW files differs from our DFT code's in HSE06 by +0.011 eV (+0.5%), and in DD-RSH-CAM by +0.055 eV (+2.5%). The conduction-band bottom is set by our DFT code's gap, so depths below it from VASP's cells would change by as much against VASP's own.", "DD-RSH-CAM's share of exact exchange comes from the electronic permittivity in r²SCAN, and wasn't made self-consistent. Fitted to the screening in the random-phase approximation on r²SCAN's bands, its inverse range is 1.19 Å⁻¹.", "The search can still miss a lower structure. In 91 settled defects of a random sample, twelve further random starting structures at each charge that they held lowered the least energy at some Fermi level by over 0.1 eV in 11, in r²SCAN's first supercell. The median of those falls was 0.4 eV (17% of the gap), and the largest 1.9 eV. Counting unstable charges too, 27 of 424 states fell by over 0.1 eV. This record's values include no such further random structures.", "To scale any error here, 0.1 eV is 4.8% of this crystal's gap in HSE06. The tests and other runs of ours that the methods' notes cite mostly used earlier builds of the programs."], "on r²SCAN": ["Aligned by the mean electrostatic potential, HSE06's valence-band top lies 0.24 eV below r²SCAN's, and its conduction-band bottom 0.05 eV above r²SCAN's, whose gap is 1.81 eV with the supercell's settings. Unless it is said below, a deep level stays put while those edges move, so its depth changes by that edge's shift.", "With r²SCAN, VASP also relaxed the states that are stable or nearly so in a larger supercell, of 128 atoms whose images lie 16.1 Å apart, and corrected them likewise. That changed their energies by −0.01 eV at 0 and −0.01 eV at −1. The results include those changes, while the structures and the relaxation that follows a capture are the first cell's. Any other charge takes the change of the nearest one that was repeated. Counting from the valence-band top, the first cell alone gave (0/−1) at 1.24 eV.", "At a charge of −1, with four unpaired electrons and 95% of the atoms' spin on one Fe, it has 4 As at 2.44 Å, where Al had 4 As at 2.46 Å. At a charge of 0, with five unpaired electrons and 87% of the atoms' spin on one Fe, it has 4 As at 2.44 Å, where Al had 4 As at 2.46 Å.", "At a charge of −1 the defect can capture a hole from the valence-band top, which frees 1.24 eV. The atoms then move, by 0.7 amu^½ Å in mass-weighted distance, and give 0.10 eV to phonons, so the emission peaks at 1.15 eV. Of that relaxation, 0.04 eV is the correction for the cell's size, mostly for the ions' polarisation beyond it. The motion and its forces are only those within the cell. They relax too little within the cell for the phonons' energy to be told from noise, but by a classical estimate the band is 0.17 eV wide at half its height at 300 K. As it came, that energy is 44 meV, for a Huang–Rhys factor of 2.2, which is only for information. The two states' parabolas cross 3.4 eV up, which is the classical barrier to capture without light. Any error in HSE06's gap passes into these energies. This isn't the light of a transition within Fe's own d or f shells, which wasn't calculated. With so little relaxation the barrier can't be told from noise either. In our tests of an earlier version of this method in GaN, emission peaks were 0.15 to 0.9 eV too low, or 4 to 26% of its gap.", "Where Fe has a partly filled d or f shell, its levels are less sure, since r²SCAN misplaces such a shell.", "These further numbers aren't settled. A state at a charge of +1 isn't counted, since a carrier is too loosely held for this method to be trusted on its energy. If it is counted, then by r²SCAN's own states, at +1, 0, −1, −2 and −3, (+1/0) lies 0.01 eV above the valence-band top. A carrier in a wide orbital is counted from its band edge there, and moves with it from r²SCAN to HSE06. The energy of so spread a hole depends on the cell. At its one k-point, the perfect crystal's highest filled level lies 0.07 eV below the valence-band top.", "The chemical potentials rest on energies at 0 K in r²SCAN, by our DFT code, of the elements, the host and any competing phases, each relaxed within its symmetry and searched for lower magnetic states in small cells. Those phases were picked from lists of known and predicted crystals by earlier calculations and learned potentials' estimates, so one may have been missed. Unmeasured cells that seem to be only the host with a little of the guest weren't counted.", "The formation energy depends only on the difference between the two chemical potentials, and other pairs may give the same."], "on HSE06": ["Our DFT code then relaxed the perfect cell and four of the defect's structures in HSE06, on the same lattice. The perfect cell's atoms hardly moved. The valence-band top is the perfect cell's highest level, moved by HSE06's step from its k-point to the true top, and the gap of 2.1 eV is HSE06's by our DFT code.", "At each structure's end our DFT code searched for a lower electronic state, with the net spin free. The atoms were held in that search, so it can miss a state that is lower only once they have moved. For the states that count it found none more than 0.03 eV lower.", "With r²SCAN, VASP also relaxed the states that are stable or nearly so in a larger supercell, of 128 atoms whose images lie 16.1 Å apart, and corrected them likewise. That changed their energies by −0.01 eV at 0 and −0.01 eV at −1. HSE06 wasn't run in that cell, and its energies at those charges are given the same changes. Any other charge takes the change of the nearest one that was repeated.", "As the Fermi level rises through the gap, the defect's charge goes from 0 to −1. (0/−1) lies 0.84 eV above the valence-band top and 1.25 eV below the conduction-band bottom. No positive state was found to be stable in the gap.", "Counting from the valence-band top, the study from r²SCAN's energies, in the same gap, has (0/−1) at 1.24 eV.", "At a charge of −1, with four unpaired electrons and 89% of the atoms' spin on one Fe, it has 4 As at 2.47 Å, where Al had 4 As at 2.46 Å. At a charge of 0, with five unpaired electrons and 78% of the atoms' spin on one Fe, it has 4 As at 2.45 Å, where Al had 4 As at 2.46 Å.", "The defect's own relaxation in HSE06 gained 0.00 eV at 0, 0.02 eV at −1 and 0.02 eV at −2.", "At a charge of 0 the defect can capture an electron from the conduction-band bottom, which frees 1.25 eV. The atoms then move, by 0.8 amu^½ Å in mass-weighted distance, and give 0.13 eV to phonons, so the emission peaks at 1.12 eV. Of that relaxation, 0.04 eV is the correction for the cell's size, mostly for the ions' polarisation beyond it. The motion and its forces are only those within the cell. By the forces that set off that motion, the phonons' mean energy is 44 meV, and so the Huang–Rhys factor is 2.9. That makes the band 0.18 eV wide at half its height in the cold, and 0.21 eV at 300 K. The two states' parabolas cross 2.5 eV up, which is the classical barrier to capture without light. Any error in HSE06's gap passes into these energies. Stiff modes rule the phonons' mean energy, so the Huang–Rhys factor is a lower bound. This isn't the light of a transition within Fe's own d or f shells, which wasn't calculated. This hybrid's light, as it's calculated here, wasn't checked against measurement.", "Where Fe has a partly filled d or f shell, its levels are less sure, since its starting structures and spins come from semilocal functionals, and a hybrid too can misplace such a shell.", "These further numbers aren't settled. A state at a charge of +1 isn't counted, since a carrier is held only weakly or loosely, and a distortion that wasn't calculated might trap it. If it is counted, then by HSE06's own states, at +1, 0, −1 and −2, (+1/0) lies 0.00 eV above the valence-band top. The energy of so spread a hole depends on the cell. At its one k-point, the perfect crystal's highest filled level lies 0.12 eV below the valence-band top, and the hole gains up to 0.11 eV by exchange with itself."], "on DD-RSH-CAM": ["Our DFT code then relaxed the perfect cell and four of the defect's structures in DD-RSH-CAM, on the same lattice. The perfect cell's atoms hardly moved. The valence-band top is the perfect cell's highest level, moved by DD-RSH-CAM's step from its k-point to the true top, and the gap of 2.2 eV is DD-RSH-CAM's by our DFT code. DD-RSH-CAM's share of exact exchange falls from 100% at short range to 12% at long range, which is the inverse of the crystal's electronic permittivity, and is half way between at 0.4 Å.", "At each structure's end our DFT code searched for a lower electronic state, with the net spin free. The atoms were held in that search, so it can miss a state that is lower only once they have moved. For the states that count it found none more than 0.03 eV lower.", "With r²SCAN, VASP also relaxed the states that are stable or nearly so in a larger supercell, of 128 atoms whose images lie 16.1 Å apart, and corrected them likewise. That changed their energies by −0.01 eV at 0 and −0.01 eV at −1. DD-RSH-CAM wasn't run in that cell, and its energies at those charges are given the same changes. Any other charge takes the change of the nearest one that was repeated.", "As the Fermi level rises through the gap, the defect's charge goes from 0 to −1. (0/−1) lies 0.88 eV above the valence-band top and 1.35 eV below the conduction-band bottom. No positive state was found to be stable in the gap.", "Counting from the valence-band top, the study from r²SCAN's energies, in HSE06's gap of 2.1 eV, has (0/−1) at 1.24 eV. That puts (0/−1) 0.85 eV below HSE06's conduction-band bottom.", "At a charge of −1, with four unpaired electrons and 94% of the atoms' spin on one Fe, it has 4 As at 2.51 Å, where Al had 4 As at 2.46 Å. At a charge of 0, with five unpaired electrons and 86% of the atoms' spin on one Fe, it has 4 As at 2.49 Å, where Al had 4 As at 2.46 Å.", "In DD-RSH-CAM some of the charge is in a band at a charge of +1 and −2, so those are left out.", "The defect's own relaxation in DD-RSH-CAM gained 0.03 eV at 0 and 0.08 eV at −1.", "At a charge of 0 the defect can capture an electron from the conduction-band bottom, which frees 1.35 eV. The atoms then move, by 0.8 amu^½ Å in mass-weighted distance, and give 0.14 eV to phonons, so the emission peaks at 1.21 eV. Of that relaxation, 0.05 eV is the correction for the cell's size, mostly for the ions' polarisation beyond it. The motion and its forces are only those within the cell. By the forces that set off that motion, the phonons' mean energy is 44 meV, and so the Huang–Rhys factor is 3.2. That makes the band 0.19 eV wide at half its height in the cold, and 0.22 eV at 300 K. The two states' parabolas cross 2.6 eV up, which is the classical barrier to capture without light. Any error in DD-RSH-CAM's gap passes into these energies. Stiff modes rule the phonons' mean energy, so the Huang–Rhys factor is a lower bound. This isn't the light of a transition within Fe's own d or f shells, which wasn't calculated. This hybrid's light, as it's calculated here, wasn't checked against measurement.", "Where Fe has a partly filled d or f shell, its levels are less sure, since its starting structures and spins come from semilocal functionals, and a hybrid too can misplace such a shell.", "These further numbers aren't settled. A state at a charge of +1 isn't counted, since some of the charge is in a band. If it is counted, then by DD-RSH-CAM's own states, at +1, 0, −1 and −2, (+1/0) lies 0.06 eV above the valence-band top. The energy of so spread a hole depends on the cell. At its one k-point, the perfect crystal's highest filled level lies 0.12 eV below the valence-band top, and the hole gains up to 0.21 eV by exchange with itself."]}, "run_times": ["HSE06 single point, with a search for lower states, in our DFT code, 2 runs (54 atoms): 189 to 905 s each on 8 vCPUs (AMD EPYC, Intel Xeon).", "HSE06 relaxation, with a search for lower states, in our DFT code, 5 runs (54 atoms): 86 to 2,299 s each on 8 vCPUs (AMD EPYC, Intel Xeon).", "HSE06 band edges of the host in our DFT code (2 atoms): 9 s on 16 vCPUs (Intel Xeon).", "DD-RSH-CAM single point, with a search for lower states, in our DFT code, 2 runs (54 atoms): 197 to 1,816 s each on 8 vCPUs (AMD EPYC).", "DD-RSH-CAM relaxation, with a search for lower states, in our DFT code, 5 runs (54 atoms): 96 to 5,401 s each on 8 vCPUs (AMD EPYC, Intel Xeon).", "DD-RSH-CAM band edges of the host in our DFT code (2 atoms): 14 s on 16 vCPUs (Intel Xeon).", "HSE06 single point of a reference in our DFT code, 2 runs (1 atoms): 7 to 43 s each on 8 vCPUs (AMD EPYC).", "r²SCAN single point, with a search for lower states, in our DFT code, 3 runs (54 atoms): 43 to 311 s each on 8 vCPUs (AMD EPYC, Intel Xeon).", "r²SCAN single point of a reference in our DFT code, 2 runs (1 atoms): 3 to 4 s each on 8 vCPUs (AMD EPYC)."]}